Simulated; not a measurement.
{"formula": "YScNi2", "space_group": "P4/mmm", "property": "electric field gradients and quadrupole couplings", "method": {"name": "r²SCAN", "program": "our DFT code", "known_error": "In our tests on 74 crystals, 83 quadrupole couplings of various elements lay typically 10% from the measured ones, and within 25% four times in five, though small ones can be far off."}, "notes": ["The gradients are for atoms at rest. Vzz is the tensor's principal value of largest size. A coupling is the size of eQVzz/h, for the isotope's tabulated quadrupole moment Q (Stone, IAEA, INDC(NDS)-0833, 2021).", "The gradient at Ni is less sure than the known error says. In our repeats of gradients over 0.3 × 10²¹ V/m² that passed our other checks, our DFT code's and VASP's sizes differed by over a quarter at 17 of 48 sites of Ni and 12 of 44 of Ir, against 4% of all others."], "caution": "Some of these results are doubtful; see the notes after them.", "values": {"sites": {"Y": {"Vzz_1e21_V_per_m2": -3.7, "asymmetry": 0.0}, "Sc": {"Vzz_1e21_V_per_m2": 1.56, "asymmetry": 0.0, "Vzz_axis": "along c", "isotope": "45Sc", "quadrupole_coupling_size_MHz": 8.31, "highest_NQR_line_MHz": 1.78}, "Ni": {"Vzz_1e21_V_per_m2": -0.62, "asymmetry": 0.0, "isotope": "61Ni", "quadrupole_coupling_size_MHz": 2.44, "highest_NQR_line_MHz": 1.22}}}, "structure": {"cell": {"a": 3.257, "c": 6.523}, "sites": [["Y", "1a", 0, 0, 0], ["Sc", "1b", 0, 0, 0.5], ["Ni", "2h", 0.5, 0.5, 0.2785]], "relaxed_in": "r²SCAN", "starting_structure": "a calculated one from the Alexandria database"}, "ground_state": {"method": "r²SCAN", "program": "our DFT code", "energy_above_hull_meV_per_atom": 45, "magnetic_order": "none"}, "notes_on_the_results": {"notes": ["At Y and Ni, a coarser mesh of k-points may change the gradient by up to a quarter, or by 0.04 × 10²¹ V/m² where it is small.", "The remaining notes are on the crystal's structure and ground state.", "Another structure of this formula, one from Alexandria in space group Amm2, lies 7 meV per atom below the crystal."]}, "run_times": {"this_property": ["Our DFT code, r²SCAN single point with electric field gradients (4 atoms, 13,824 k-points): 27 s on 16 vCPUs (Intel Xeon).", "Our DFT code, r²SCAN single point with electric field gradients (4 atoms, 5,776 k-points): 47 s on 4 vCPUs (Intel Xeon).", "Together these used 10 vCPU-minutes."]}}